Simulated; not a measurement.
{"formula": "Y3Au7Ga4", "space_group": "C2/m", "property": "plasma frequency and Fermi velocity", "method": {"name": "r²SCAN", "program": "The DFT code and BoltzTraP2 26.3.1", "known_error": "In our tests on 28 metals, its plasma frequencies missed the measured ones by 13% in the median and were mostly too high, most of all in the magnets Fe and FeSn, at 1.7 and 2.6 times the measured."}, "notes": ["BoltzTraP2 interpolated the bands from 1566 irreducible k-points. The sums over the Fermi surface are at 300 K, without spin–orbit coupling. The plasma frequency is Drude's, unscreened. All electrons are taken to have one mean free path λ, which isn't calculated. Correlations that make electrons heavier are left out."], "structure": {"cell": {"a": 16.202, "b": 4.34, "c": 9.359, "beta": 124.33}, "sites": [["Y", "2a", 0, 0, 0], ["Y", "4i", 0.3184, 0, 0.3247], ["Au", "2c", 0, 0, 0.5], ["Au", "4i", 0.1407, 0, 0.4021], ["Au", "4i", 0.3146, 0, 0.9548], ["Au", "4i", 0.4997, 0, 0.7309], ["Ga", "4i", 0.1246, 0, 0.8413], ["Ga", "4i", 0.324, 0, 0.6947]], "relaxed_in": "r²SCAN", "starting_structure": "a calculated one from the Alexandria database"}, "values": {"plasma_frequency_eV": 3.61, "rms_fermi_velocity_1e5_m_per_s": 4.83, "resistivity_times_mean_free_path_1e-16_ohm_m2": 19.5, "lowest_plasma_frequency_eV": 2.8, "highest_plasma_frequency_eV": 4.55, "resistivity_times_mean_free_path_along_best_axis_1e-16_ohm_m2": 12.3, "resistivity_times_mean_free_path_along_worst_axis_1e-16_ohm_m2": 31.3}, "ground_state": {"method": "r²SCAN", "program": "dft", "energy_above_hull_meV_per_atom": 14, "magnetic_order": "none"}, "notes_on_the_results": {"notes": ["The plasma frequency is 4.55 eV along b, 3.24 along c and 2.80 normal to the bc plane, with a root mean square of 3.61. On their own k-mesh, these sums have 0.41 states per eV and atom at the Fermi level.", "The resistivity times λ is 12.3 × 10⁻¹⁶ Ω m² along b, 24.6 at 10° from c and 31.3 at 10° from the normal to the bc plane, with a harmonic mean of 19.5."]}, "run_times": {"this_property": ["r²SCAN single point with band energies, 8 runs (14 atoms, 189 k-points): from 16 s (bands at 85 k-points) to 62 s (bands at 783 k-points) on 16 vCPUs (AMD EPYC), summing to 5.8 min.", "BoltzTraP2, band interpolation and Boltzmann transport, 4 runs (14 atoms, 8 bands): from 3 s (85 irreducible k-points) to 16 s (1,566 irreducible k-points) on 4 vCPUs (AMD EPYC), summing to 27 s.", "Together these used 94 vCPU-minutes."]}}